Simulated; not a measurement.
{"step": "CHNH* → CH* + NH*", "face": "MnP-type RhSi(011)", "about": "Part of a network of reactions for the thermal atomic layer deposition of RhSi on itself. The slab was cut from the crystal at rev-vdW-DF2's lattice (a = 5.570, b = 3.107, c = 6.393 Å), and is 7.0 Å thick, with its lowest 50% of atoms held and Si outermost. In rev-vdW-DF2 it had the lowest surface energy of 38 endings of 9 low-index faces that aren't polar, each in its smallest cell, at chemical potentials midway between those of the film's equilibria with its two neighbouring solids. In rev-vdW-DF2's tests of this slab with Cl, CO and an adatom, a finer k-mesh than the energies' moved an energy of adsorption by up to 0.02 eV (1.2%), and more held layers by 0.05 eV (3.8%), where the percentages are of those energies' mean size. The film is taken to be this form of the crystal, though it may grow in another, or be amorphous.", "method": "Plane-wave PAW DFT in our DFT code. rev-vdW-DF2 made the structures and vibrations, from starts that learned potentials proposed, and r²SCAN+rVV10, optB88-vdW and RPBE are single points on those structures. optB88-vdW is close kin to rev-vdW-DF2, so their agreement shows little, and RPBE has no dispersion, so it binds large fragments too weakly. A star marks what is adsorbed. Each fragment is alone in its cell on a clean face, where a film that grows is crowded and rough. Energies are electronic, with no zero-point energy unless they say so. The slab is Rh48Si48, with its lowest 48 atoms held, in a cell of 1.58 nm² by 22.5 Å, with a dipole correction. Its k-mesh is 2×2 shifted for structures and 2×2 shifted for energies, which are extrapolated from a Gaussian smearing of 0.2 eV. Each energy had a search for lower electronic states. rev-vdW-DF2's also tested for a magnet, and the other methods have spin only where it found one. Wavenumbers are with the slab held still, so by the reduced mass the stretch of a bond to one of its atoms is too low, by up to about half where that atom is much the lighter. Reactants and products are each at their lowest found, and apart, from runs that aren't among those timed here. Atoms count as bonded within 1.22 times the sum of their covalent radii plus 0.1 Å, and hollows of different stacking aren't told apart.", "search": "The learned potential PET-MAD began 18 scans and 40 guesses with the bonds half made, and refined the lowest, which it also tried at 24 other places. Another learned potential climbed from 32 copies of the lowest tops. DFT tried 2 of the lowest paths, and a lower one may exist. Moves between sites and conformers are taken to be faster than the step. One calculator jumped between all these structures, which is the likely cause of any warning on its trajectory's energy.", "known_errors": ["Against 15 barriers of small molecules on Ru, Rh, Ir and NiAl, derived from measurements (three are those of functionals that match molecular beams, one of them RPBE), the mean absolute error was 0.41 eV (46% of the mean size) in rev-vdW-DF2, 0.50 (55%) in r²SCAN+rVV10, 0.35 (39%) in optB88-vdW and 0.16 (18%) in RPBE. On average rev-vdW-DF2 put the 7 from the gas 0.56 eV (77%) too low, the 5 splittings on the surface 0.29 eV (31%) too low and the 3 recombinations 0.28 eV (22%) too high. In rev-vdW-DF2, 29 differences between them of over 0.2 eV (0.87 on average) were 58% off, and 86% had the right sign. So rev-vdW-DF2 missed our pass mark (0.2 eV and 25%, with differences under 50% off and 85% right in sign). RPBE met it. Trends between faces are barely tested. No measured case had a halogen, a precursor or a large ligand, or was on Mo or a silicide.", "A random 162 steps were searched again on PET-MAD alone, about three times as hard and from another seed. In rev-vdW-DF2 its top was over 0.1 eV lower (about 14% of a typical barrier) in 24, and that much higher in 11. Only 10 of the lower ones were converged saddles that lead to the products, and those were at most 0.5 eV lower.", "As a test of the program alone, VASP made r²SCAN+rVV10 single points on the same structures for 1099 steps of smaller fragments without spin. Its barriers differed from our DFT code's by a mean 0.004 eV (0.6% of their mean size), and by at most 0.03."], "outcome": "The top is a saddle that was converged on DFT's forces, with a negative curvature along its mode. DFT relaxations from its two sides gave the structures before and after it. Those could stop at 0.05 eV/Å, so either may be a shelf and no true minimum.", "top_above_the_reactants_eV": {"rev-vdW-DF2": 1.82, "r²SCAN+rVV10": 1.88, "optB88-vdW": 1.78, "RPBE": 1.88, "range": "0.10 eV, 5% of their mean size (0.10 eV without RPBE)"}, "reaction_energy_eV": {"rev-vdW-DF2": 1.34, "r²SCAN+rVV10": 1.32, "optB88-vdW": 1.36, "RPBE": 1.33, "range": "0.04 eV, 3% of their mean size (0.04 eV without RPBE)", "signs": "agree"}, "rates": {"about": "By transition-state theory, at kT/h over the highest in free energy of the top and the two sides, with no tunnelling, diffusion or count of equivalent paths. Where two fragments meet, a constant is per site, and is to be multiplied by both coverages. The adsorbate's atoms vibrate harmonically on a rigid slab, with imaginary modes and those under 50 cm⁻¹ raised to that, which understates the entropy of what is loosely bound.", "°C": [200, 300, 400], "forward": {"rev-vdW-DF2_zero_point_change_to_the_top_eV": -0.11, "rev-vdW-DF2_prefactor_over_the_top_at_300_°C_per_s": "7.9e+12", "log10_rate_constant_per_s": {"rev-vdW-DF2": [-5.4, -2.2, 0.1], "r²SCAN+rVV10": [-6.0, -2.6, -0.3], "optB88-vdW": [-5.0, -1.8, 0.4], "RPBE": [-6.0, -2.6, -0.3], "range": [1.0, 0.8, 0.7], "range_without_RPBE": [1.0, 0.8, 0.7]}}, "backward": {"rev-vdW-DF2_zero_point_change_to_the_top_eV": -0.01, "rev-vdW-DF2_prefactor_over_the_top_at_300_°C_per_s": "6.3e+12", "log10_rate_constant_per_s": {"rev-vdW-DF2": [7.7, 8.6, 9.3], "r²SCAN+rVV10": [6.9, 8.0, 8.7], "optB88-vdW": [8.4, 9.2, 9.7], "RPBE": [7.0, 8.1, 8.8], "range": [1.5, 1.2, 1.0], "range_without_RPBE": [1.5, 1.2, 1.0]}}}, "in_rev-vdW-DF2": {"apart": {"CHNH*": "C to 1 Rh; N to 1 Si", "CH*": "C to 2 Rh and 2 Si", "NH*": "N to 1 Rh and 1 Si"}, "along_the_path": {"before": {"eV_against_the_top_on_the_structures_mesh": -1.41, "parting_C1–N3_Å": 1.49, "bonded": "C to 1 Rh and 1 Si; N to 1 Rh and 1 Si"}, "top": {"eV_against_the_top_on_the_structures_mesh": 0.0, "parting_C1–N3_Å": 2.52, "bonded": "C to 1 Rh and 1 Si; N to 1 Rh and 1 Si"}, "after": {"eV_against_the_top_on_the_structures_mesh": -0.15, "parting_C1–N3_Å": 3.39, "bonded": "C to 2 Rh and 1 Si; N to 1 Rh and 1 Si"}}, "at_the_top": {"bonds_to_the_slab_Å": {"C1–Si(s)": [1.82], "C1–Rh(s)": [1.97], "N3–Si(s)": [1.7], "N3–Rh(s)": [2.23]}, "own_bonds_Å": {"C1–H2": 1.09, "N3–H4": 1.03}, "bader_charge_e": -1.82, "bader_charges_e": {"C1": -0.85, "H2": 0.11, "N3": -1.44, "H4": 0.37}, "work_function_eV": {"clean": 4.84, "with_it": 4.74}, "d_band_centre_of_the_bonded_atoms_when_clean_eV": -2.06, "largest_move_of_a_slab_atom_Å": 0.29, "wavenumbers_cm-1": "189i 177 285 472 588 634 648 701 781 805 3097 3385", "structure_Å": "C1 0.00 0.00 1.03; H2 -0.06 0.51 1.99; N3 2.50 -0.20 1.29; H4 3.32 -0.51 1.82; Rh(s) 0.27 0.72 -0.79; Si(s) -0.01 -1.65 0.26; Rh(s) 2.25 -1.32 -0.62; Si(s) 2.54 1.10 0.19"}}, "run_times": ["a search for a fragment's poses with the learned potential PET-MAD (100 atoms): 139 s on 16 vCPUs (AMD EPYC).", "a search for a step's saddles with the learned potential PET-MAD (100 atoms): 1,115 s on 16 vCPUs (AMD EPYC).", "rev-vdW-DF2 search for a saddle and its ends in our DFT code, with the learned potential PET-MAD choosing the steps (100 atoms): 564 s on 16 vCPUs (AMD EPYC).", "rev-vdW-DF2 relaxation of a slab in our DFT code (96 atoms): 34 s on 16 vCPUs (AMD EPYC).", "rev-vdW-DF2 single point on a slab in our DFT code, with a search for lower electronic states, 3 runs (96 to 100 atoms): 20 to 884 s each on 16 vCPUs (AMD EPYC, Intel Xeon).", "r²SCAN+rVV10 single point on a slab in our DFT code, with a search for lower electronic states, 2 runs (96 to 100 atoms): 98 to 274 s each on 16 vCPUs (AMD EPYC, Intel Xeon).", "optB88-vdW single point on a slab in our DFT code, with a search for lower electronic states, 2 runs (96 to 100 atoms): 34 to 50 s each on 16 vCPUs (AMD EPYC, Intel Xeon).", "RPBE single point on a slab in our DFT code, with a search for lower electronic states, 2 runs (96 to 100 atoms): 19 to 79 s each on 16 vCPUs (AMD EPYC, Intel Xeon).", "searches for saddles and their ends with a learned potential, and not DFT (100 atoms): 17 s on one shared H100.", "rev-vdW-DF2 force constants of an adsorbate by finite differences in our DFT code (100 atoms): 787 s on 16 vCPUs (Intel Xeon)."]}